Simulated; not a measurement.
{"defect": "a dangling bond on Si, backed by two Si and one Ge (a centre of the Pb family)", "passivant": "N in place of the Si", "place": "0.9 Å into the Si₀.₇₅Ge₀.₂₅ from interface 1, strained Si₀.₇₅Ge₀.₂₅(001) under SiO₂", "stack": "SiO₂ on strained Si₀.₇₅Ge₀.₂₅(001)", "series": ["one dangling bond's passivants (at H106, a dangling bond on Si, backed by two Si and one Ge (a centre of the Pb family)) in a stack of SiO₂ on strained Si₀.₇₅Ge₀.₂₅(001), by the passivant", "N in place of the Si on the dangling bonds in a stack of SiO₂ on strained Si₀.₇₅Ge₀.₂₅(001)", "N in place of the X (X is the site's own atom), at the dangling bond that H106 leaves in a stack of SiO₂ on Si(001) (model 3), and in stacks of the same bonding, by the channel's share of Ge"], "model": "The clean cell has 208 atoms and is 10.9 × 10.9 Å in the plane. It repeats 18 Å of Si₀.₇₅Ge₀.₂₅ and 12 Å of amorphous SiO₂, with no vacuum. In the plane the Si₀.₇₅Ge₀.₂₅ has r²SCAN's lattice constant of Si (a = 5.444 Å). The alloy is ordered, but its atoms that bond to the film's anions are all Si, and so are those that bear H. Its band edges are those of a 16-atom cell of another order, which in r²SCAN lay within 0.06 eV (about 10% of the gap) of the mean of six random 64-atom ones. The film is one small, fully bonded network of about 2.2 g/cm³, which stands in for the glass. The channel's atoms with one, two and three bonds to O number 2, 5 and 2 at interface 1, and 2, 5 and 0 at interface 2. The cell has the bonds of a model of SiO₂ on Si(001). That is one of 48 networks that were annealed by switching bonds under a model of springs, with six H atoms on chosen sorts of site. The learned potential PET-MAD relaxed the lowest, and r²SCAN chose among eight for a low energy, a clean gap, a small field in the channel and a usual density. The cell was aged until 47 anneals and pushes with PET-MAD proposed nothing that r²SCAN put 0.01 eV lower. r²SCAN then relaxed its atoms and its period. A real interface has many local structures, and this is only one. The disorder of so small a cell leaves a built-in field of about 0.5 V/nm in the film, in HSE06, which shifts its levels with depth. The alloy's order has two planes of pure Si and two of half Ge in turn, which a trend with depth will follow. The three planes beside interface 2 have no Ge.", "method": "Plane-wave PAW DFT in our DFT code, with waves that fade out about a cutoff of 510 eV and end at 561, the one k-point (¼, ¼, ¼) and 0.01 eV of Gaussian smearing. The meta-GGA r²SCAN and the screened hybrid HSE06 each relaxed all the atoms, at a fixed lattice. The learned potential PET-MAD, which knows no charge, relaxed 10 starts of the bare defect and 17 with the passivant, and proposed their forms. Rough neutral single points, and then the relaxed states' orbitals, suggested which charges could be stable with the Fermi level between about -1.6 and 2.5 eV on HSE06's scale below. No charge past ±4 was tried, nor past ±2 in a cell that differs from the clean one only by an O atom or an added H. r²SCAN relaxed the likeliest forms, and any that were built by rule, with the charge +1, 0 or −1 when bare and +1, 0, −1 or −2 with the passivant. HSE06 relaxed the lowest of them, and further starts. Each charge's lowest state was then solved again with a free spin and a search for lower electronic states. A charge counts only if it stays at the defect, and its periodic images are removed by this study's own solution of Komsa and Pasquarello's model for layered dielectrics. The single points are only of the charges that HSE06 holds. So small a cell can't show a shallow level. A layer's band edges are calculated apart, in the same functional on a k-mesh, and lined up by the potential at its inner atoms. They are the bulk material's, and lack a thin layer's confinement, though a monolayer's are those of the lone sheet. A crystal's have r²SCAN's shift from spin–orbit coupling, which nothing else has, and a glass's lie in the tails of its bands. No energy has vibrations or temperature.", "known_errors": "Against 10 measured activation energies of H₂'s reaction with dangling bonds and of the H's loss, with zero-point terms, HSE06 was 0.35 eV off on average (16% of their size). That missed our marks, but beat predicting no change between like cases. The others' mean misses were: HISS 0.36 eV (17%), r²SCAN 0.39 eV (18%). At the Si and Ge of a channel, its barriers counted from H₂ in the gas were on average 0.33 eV too low (21%), and its energies to free an H atom 0.48 eV too high (18%). Some of the measured barriers count from H₂ dissolved in the oxide, which could move that first error by 0.1 eV (6%) either way. Those are all in Si, SiGe, SiC or SiO₂, and no other material's, passivant's or step's energy was checked. r²SCAN's anharmonic X–H stretches were on average 2.6% from 12 measured ones, some of them on free surfaces. That failed our check, as it did no better between like cases than predicting no change. Against 10 measured levels of dangling bonds at Si and SiC under SiO₂, HSE06 was 0.58 eV off on average (28% of the gap). That failed our check, as it did no better between like cases than predicting no change. On Si its +1/0 levels were on average 0.31 eV too low (28%), and its 0/−1 levels 0.13 eV too high (12%). On SiC those of a C adatom over a second-layer C, which may not be the measured centre, were 2.01 eV too high (62%). Against 46 measured levels of main-group defects in bulk crystals, placed in the middle of such stacks' channels, HSE06 gave a value for 43, and was 0.13 eV off on average (7% of the gap). That missed our marks, but beat predicting no change between like cases. Against 24 measured levels of transition metals placed likewise, HSE06 was 0.18 eV off on average (13% of the gap). That passed our check. Against 9 measured levels in insulators, which are less surely assigned, HSE06 gave a value for 7, and was 0.54 eV off on average (8% of the insulator's calculated gap), mostly too low. That missed our marks, but beat predicting no change between like cases. Against 36 measured valence offsets at insulators, HSE06 was 0.73 eV off on average (36% of their size), mostly too low. That missed our marks, but beat predicting no change between like cases. HSE06's isotropic hyperfine couplings were a median of 22% from 9 measured ones. That missed our marks, but beat predicting no change between like cases. A 4×4 k-mesh moved r²SCAN's formation energies of seven defects by up to 0.03 eV (about 1%) in a stack on Si that is 12 Å wide, and a Si vacancy's by 0.18 eV (about 5%) in one of 11 Å. The search for forms had one round unless the method says two, and it can miss a lower one, above all in a glass. After one round, a harder search put some charge over 0.1 eV lower in r²SCAN in 18 of 70 random defects, by 0.55 eV on average (19% of those formation energies) and up to 1.3. After two, a third round did so in 8 of 50 others, by 0.47 eV on average (23% of those formation energies) and up to 1.0. A state with fewer than two unpaired electrons had our DFT code's light search for lower electronic states, and its standard one lowered none of 180 such states. In 139 defects, VASP's r²SCAN levels on the same structures differed by 0.02 eV on average (0.8% of the first layer's HSE06 gap). In 73 cases drawn at random, a wider search from another seed found a passivated form over 0.1 eV lower in r²SCAN for 21, by up to 3.44 eV (74% of its binding energy). In 69 cases, VASP's r²SCAN binding energy on the same structures differed by 0.03 eV on average (0.5%).", "notes": ["Bare: At a level outside the gap of Si₀.₇₅Ge₀.₂₅, one of the two charges would in time give its carrier to those bands. It stays at the defect here, since this thin cell's gap is wider or its own atoms hold it.", "With the passivant: None of the other charges that were tried gave HSE06 a deep level in that range. This cell can't show a shallow level."], "conventions": "Edges, levels and orbitals count from each functional's own valence edge of Si₀.₇₅Ge₀.₂₅, where that layer comes nearest to the bare defect. A built-in field makes that edge vary with depth, which moves any energy that changes the charge. A binding energy is what it takes to remove the passivant, and a reaction energy is negative where passivation gives energy off. A solid element has its r²SCAN structure, a dense k-mesh, and no spin unless it's Cr, Mn, Fe, Co or Ni. An energy at an edge or at mid-gap has the Fermi level there in Si₀.₇₅Ge₀.₂₅, and each defect in its lowest held charge. Atoms keep their numbers in the clean stack, added ones follow those, and z runs across the layers. Each near atom is at its periodic image nearest the defect, so a bond may cross the cell's edge. An IAO charge is an atom's charge in our DFT code's intrinsic atomic orbitals.", "band_edges_eV": {"HSE06": {"Si₀.₇₅Ge₀.₂₅": {"valence": 0.0, "conduction": 0.91}, "amorphous SiO₂": {"valence": -3.75, "conduction": 3.73}}, "HISS": {"Si₀.₇₅Ge₀.₂₅": {"valence": 0.0, "conduction": 1.17}, "amorphous SiO₂": {"valence": -4.27, "conduction": 4.28}}, "TASK": {"Si₀.₇₅Ge₀.₂₅": {"valence": 0.0, "conduction": 0.84}, "amorphous SiO₂": {"valence": -3.57, "conduction": 4.93}}, "r²SCAN": {"Si₀.₇₅Ge₀.₂₅": {"valence": 0.0, "conduction": 0.57}, "amorphous SiO₂": {"valence": -3.15, "conduction": 3.22}}, "G₀W₀ from HSE06, in the bulk crystal, on HSE06's scale, with no like correction to the defect's levels": {"known_error": "G₀W₀'s edges aren't shown to be better than the hybrids'. It has no vertex terms or vibrations, its gap of Si is 1.41 eV, or 26% over the 1.12 measured at room temperature, and a start from r²SCAN made seven crystals' gaps 6 to 15% narrower.", "Si₀.₇₅Ge₀.₂₅": {"valence": -0.55, "conduction": 0.63}}}, "reaction_energy_at_mid-gap_eV": {"exchanging atoms with N₂ molecules and Si": {"HSE06": -1.54, "HISS": -1.51, "r²SCAN": -1.64}}, "effect on the gap of Si₀.₇₅Ge₀.₂₅": {"bare, it has a deep level in the gap; with the passivant, it is neutral across the gap": ["HSE06", "HISS", "r²SCAN"]}, "lowest_held_charges_as_the_Fermi_level_rises_through_that_gap": {"bare": {"HSE06": ["0", "−1"], "HISS": ["0", "−1"], "TASK": ["0", "−1"], "r²SCAN": ["0", "−1"]}, "passivated": {"HSE06": ["0"], "HISS": ["0"], "r²SCAN": ["0"]}}, "charge_transition_levels_eV": {"bare": {"+1/0": {"HSE06": -0.21, "HISS": -0.15, "TASK": -0.48, "r²SCAN": -0.28}, "0/−1": {"HSE06": 0.56, "HISS": 0.89, "TASK": 0.33, "r²SCAN": 0.33}}, "passivated": "No deep level was found."}, "agreement_of_the_functionals": {"all_give_the_reaction_with_the_elements_one_sign": true, "all_give_one_effect_on_the_gap": true}, "bare_at_mid-gap_in_HSE06": [{"charge": "0", "net_spin_moment_mu_B": 1, "atoms": [{"atom": "Si100", "bonds_angstrom": {"Si105": 2.298, "Si92": 2.308, "Ge93": 2.385}, "bond_angles_degrees": [100.2, 113.1, 114.7], "iao_charge": -0.05, "iao_charge_in_the_clean_stack": 0.06}], "largest_move_of_a_host_atom_angstrom": {"within 5 Å": 0.05, "beyond": 0.02}, "hirshfeld_spins": {"Si100": 0.57}, "hyperfine_couplings_MHz": [{"atom": "Si100", "isotope": "Si-29", "isotropic": -293.4, "principal_values": [-430.7, -225.6, -224.0]}, {"atom": "Si84", "isotope": "Si-29", "isotropic": -26.8, "principal_values": [-37.5, -21.8, -21.2]}, {"atom": "Si105", "isotope": "Si-29", "isotropic": 18.1, "principal_values": [7.5, 22.1, 24.6]}, {"atom": "Ge103", "isotope": "Ge-73", "isotropic": -15.3, "principal_values": [-20.8, -12.8, -12.3]}], "localised_orbitals": [{"eV": 0.99, "spin": "down", "filling": 0.0, "share_on_the_near_atoms": 0.78, "largest_shares": {"Si100": 0.43}}], "included_correction_for_periodic_images_eV": 0.0}], "passivated_in_HSE06": [{"charge": "0", "net_spin_moment_mu_B": 0, "atoms": [{"atom": "N209", "bonds_angstrom": {"Si105": 1.739, "Si92": 1.786, "Ge93": 2.011}, "bond_angles_degrees": [108.2, 121.7, 123.7], "iao_charge": -0.98}], "new_bonds_angstrom": {"Si92–N209": 1.79, "Ge93–N209": 2.01, "Si105–N209": 1.74}, "largest_move_of_a_host_atom_angstrom": {"within 5 Å": 0.53, "beyond": 0.46}, "included_correction_for_periodic_images_eV": 0.0, "near_atoms_angstrom": {"N209": [0.0, 0.0, 0.0], "Si105": [0.84, -0.59, 1.4], "Si92": [-1.17, -0.97, -0.93], "Ge93": [1.15, 1.4, -0.88], "O174": [1.31, 0.74, 2.26], "O200": [0.09, -1.52, 2.54], "Ge103": [2.58, -2.08, 0.66], "Si84": [-0.02, -2.4, -2.44], "Si87": [2.58, 0.19, -2.42], "Si99": [-2.37, -2.64, 0.33], "Si83": [-2.75, 0.12, -2.38], "Si82": [-0.16, 2.93, -2.22], "Si101": [2.93, 2.66, 0.33], "Ge95": [1.49, -3.57, -1.01], "O208": [-1.25, -3.72, 0.81], "O107": [-3.23, 2.49, -0.52], "O190": [-3.17, -2.09, 1.64]}}], "charges_tried_and_not_held_with_the_passivant": {"HSE06": {"+1": "a hole lay in the stack's own filled states, wholly or in part"}, "r²SCAN": {"+1": "a hole lay in the stack's own filled states, wholly or in part", "−1": "an electron lay in the stack's own empty states, wholly or in part", "−2": "an electron lay in the stack's own empty states, wholly or in part"}}, "run_times": ["r²SCAN relaxation in our DFT code, 5 runs (207 to 208 atoms): 37 to 109 s each on 16 vCPUs (AMD EPYC).", "search of the defect's forms with the learned potential PET-MAD, 3 runs (207 atoms): 158 to 268 s each on 16 vCPUs (AMD EPYC).", "r²SCAN single point with a search for lower states in our DFT code, 4 runs (207 to 208 atoms): 87 to 319 s each on 16 vCPUs (AMD EPYC).", "r²SCAN rough single points on the proposed forms in our DFT code, 3 runs (207 atoms): 15 to 60 s each on 16 vCPUs (AMD EPYC, Intel Xeon 6975P-C).", "HSE06 relaxation in our DFT code, 4 runs (207 to 208 atoms): 195 to 401 s each on 16 vCPUs (AMD EPYC).", "HSE06 single point with a search for lower states in our DFT code, 2 runs (207 to 208 atoms): 30 to 34 s each on one H100.", "HSE06 single point with a search for lower states in our DFT code, 3 runs (207 atoms): 27 to 33 s each on one H200.", "HISS single point with a search for lower states in our DFT code, 4 runs (207 to 208 atoms): 46 to 58 s each on one H200.", "TASK single point with a search for lower states in our DFT code, 4 runs (207 to 208 atoms): 86 to 239 s each on 16 vCPUs (AMD EPYC).", "r²SCAN relaxation in our DFT code, 11 runs (207 to 208 atoms): 11 to 19 s each on one H100.", "r²SCAN single point with a search for lower states in our DFT code (207 atoms): 11 s on one H100.", "HSE06 relaxation in our DFT code, 2 runs (207 atoms): 15 to 25 s each on one H100.", "HISS single point with a search for lower states in our DFT code (207 atoms): 46 s on one H100.", "relaxations with a learned potential, and not DFT, 2 runs (207 atoms): 4 to 9 s each on one shared H100."]}